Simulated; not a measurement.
{"formula": "SrGa2S4", "space_group": "Fddd", "property": "the electronic and static permittivities, Born charges and optical vibrations at Γ", "method": {"name": "the dielectric response, starting from the crystal as relaxed in RPBE", "program": "our DFT code", "run_in": "RPBE", "as_run": ["Our DFT code calculated the response to a field and the vibrations at Γ by perturbation theory in RPBE, for the relaxed crystal."], "by_quantity": ["birefringence: RPBE, of the electrons alone, at long wavelengths; in size", "refractive index: RPBE, of the electrons alone, at long wavelengths"], "in_general": "Perturbation theory gives the electronic permittivity and, except in most magnets, the Born charges. Where it can't take the ground state's functional, another stands in. Harmonic vibrations give the ions' part. Against measurements, r²SCAN's electronic permittivity was typically 5% off (HSE06's 2%), at worst 31% high or 66% low, and the top frequency 3%. Across 120 crystals, r²SCAN's static permittivity was typically 4% off below 20, and 21% above. Our DFT code gives the electrons' response and force constants. A repeat uses VASP. Our own scripts take slopes where runs give only forces or Berry phases, impose symmetry and sum rules, find the modes, and apply Gonze and Lee's formulas."}, "notes": ["Our DFT code calculated the response to a field and the vibrations at Γ by perturbation theory in RPBE, for the relaxed crystal."], "values": {"electronic_permittivity": 4.94, "static_permittivity": 10.3, "refractive_index": 2.224, "birefringence": 0.253, "lowest_optical_vibration_at_Γ_in_cm⁻¹": 47, "highest_vibration_at_Γ_without_the_longitudinal_shift_in_cm⁻¹": 377, "highest_vibration_at_Γ_with_the_longitudinal_shift_in_cm⁻¹": 377}, "structure": {"origin_choice": 2, "cell": {"a": 12.514, "b": 21.066, "c": 21.716}, "sites": [["Sr", "8a", 0.125, 0.125, 0.125], ["Sr", "8b", 0.125, 0.125, 0.625], ["Sr", "16g", 0.125, 0.125, 0.3734], ["Ga", "32h", 0.0867, 0.3029, 0.2499], ["Ga", "32h", 0.1228, 0.264, 0.7504], ["S", "32h", 0.0009, 0, 0.9197], ["S", "32h", 0.001, 0.2502, 0.6699], ["S", "32h", 0.0081, 0.3465, 0.4991], ["S", "32h", 0.016, 0.0754, 0.7509]], "relaxed_in": "RPBE", "starting_structure": "a calculated one from the Materials Project"}, "notes_on_the_results": {"notes": ["Electronic permittivity ε∞, with the ions held: 5.46 along a, 5.04 along b and 4.34 along c, with a mean of 4.94. Well below the gap and above the vibrations, the mean gives a refractive index of 2.224, and the birefringence is 0.253.", "Born charges in e, as means over directions, with their range over an element's sites: Sr +2.65 to +2.66, Ga +2.52 to +2.58, S −1.99 to −1.90.", "Static permittivity, with the ions free and the cell held: 10.6 along a, 10.9 along b and 9.36 along c, with a mean of 10.3. Of the 5.34 that the ions add to the mean, 0.96 comes from the vibration at 92 cm⁻¹ (kinetic energy 70% Sr, 19% Ga and 10% S), 0.46 from that at 79 cm⁻¹ (62% Sr, 24% Ga and 14% S) and 0.45 from that at 190 cm⁻¹ (78% S and 19% Ga). The polar vibrations' mean frequency, weighted by what each adds and taken over inverse squares, is 122 cm⁻¹.", "Optical vibrations at Γ, without the longitudinal shift, run from 47 to 377 cm⁻¹, and number 165. The lowest one's kinetic energy is 57% Ga and 42% S, and the highest one's 70% S and 30% Ga. With the field that a long polar wave brings, the highest frequency in any direction is 377 cm⁻¹."]}, "run_times": {"this_calculation": ["Our DFT code, RPBE DFPT Γ-point phonons, permittivity and Born charges with their ground state (56 atoms, 16 k-points, further k-points of its own for the field's response): 11 min on 16 vCPUs (Intel Xeon)."]}}